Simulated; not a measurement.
{"material": "PdCu on GaAs(001)", "family": "metallic compounds on III–V and II–VI semiconductors", "design": {"semiconductor": "GaAs", "face": "(001)", "contact": "PdCu"}, "name": "PdCu on GaAs(001)", "semiconductor": "GaAs", "semiconductor_face": "(001)", "contact": "PdCu", "contact_structure": "relaxed from COD 9008813", "contact_space_group": "Pm-3m", "spin": "none, so any magnetic order is left out", "terminating_element": null, "segregated_element": null, "method": "Periodic cells of alternating semiconductor and contact, each with two interfaces and its own orientation of the contact, which takes the strain. The learned potential PET-MAD chose each cell's endings and arrangement. Our DFT code then relaxed all but the semiconductor's middle in r²SCAN (PAW, 480 eV). A barrier joins r²SCAN's Fermi level to the bulk's HSE06 band edges through the electrostatic potential in that middle, with spin–orbit coupling in the valence edge. It and the interface energy are means of the cell's two interfaces. The interface energy is against the bulk semiconductor and the strained contact, whose strain energy is the learned potential's, at the chemical potentials given, which are in the middle of any range that is left free, and against the pure element for any added atoms. That with no reservoir has each cell at the potentials that favour it least, of those that the two crystals allow. A relaxation has settled once its forces are under 0.12 eV/Å and the next step promises under 0.03 eV, or once they are under 0.35 eV/Å and two steps have gained under 0.03 eV.", "check_against_measurements": {"summary": "This method failed its comparison with measurements on such contacts. Against 47 published barriers of cleanly laid contacts on III–V crystals, nearly all pure metals and two on an antimony-covered face, it was 0.30 eV off (root mean square), and 0.19 eV too low on average. The difference between two contacts on one crystal was 0.22 eV off, which is worse than the 0.17 eV of predicting none, though the difference between two semiconductors under one metal did beat that. These compounds, the ordered alloys and interface energies are unchecked. So these values are this method's, and aren't known to be a real contact's.", "properties": {}}, "notes": ["arsenic's chemical potential is against its layers as r²SCAN relaxed them, which lie much further apart than in grey arsenic", "every interface is clean and at 0 K; the search lets the outer 3 to 4 Å of each crystal mix, which for a reactive metal can take up most or all of the contact, as that may be only 11 Å thick", "the search is short and can miss the lowest arrangement, and the barriers have no image lowering or band bending", "the k-mesh is shifted to leave out the zone's centre, so states at a band's very edge aren't sampled; a negative barrier means that the Fermi level lies in the band, and its size is rough", "VASP supplied the band edges' small steps from the k-mesh to the true extrema, and the spin–orbit shift"], "caution": "Some of these results are doubtful; see the notes after them.", "electron_barrier_eV": 0.66, "hole_barrier_eV": 0.57, "hse06_band_gap_eV": 1.23, "interface_energy_J_per_m2": 0.19, "interface_energy_with_no_reservoir_J_per_m2": 0.56, "values_are": "means over the cells", "cells_without_a_result": 0, "barrier_standard_error_eV": 0.07, "barrier_standard_error_is": "from the 0.14 eV by which such a contact's cells usually scatter", "chemical_potentials_against_the_elements_eV": {"Ga": -0.45, "As": -0.45, "Pd": -0.13, "Cu": -0.13}, "cells": [{"contact_face": "(100)", "contact_strains_percent": [-4.9, -4.9], "area_angstrom2": 80.4, "formula": "As44Cu40Ga50Pd53", "electron_barrier_eV": 0.67, "hole_barrier_eV": 0.55, "interface_energy_J_per_m2": 0.09, "rough_electron_barriers_at_the_semiconductors_upper_and_lower_faces_from_the_field_in_its_middle_eV": [0.59, 0.75], "k_mesh": [4, 4, 1], "largest_force_eV_per_angstrom": 0.069, "relaxation_settled": true, "thickest_mixed_layer_angstrom": 4.6, "contact_atoms": 93, "contact_atoms_over_3.6_angstrom_from_the_semiconductors": 32, "structure_from_the_learned_potential": {"lattice_angstrom": [[4.01, 8.019, 0.0], [-8.019, 4.01, 0.0], [-4.318, -0.168, 41.001]], "species": ["Pd", "Pd", "Pd", "Pd", "Pd", "Pd", "Pd", "Pd", "Pd", "Pd", "Ga", "Cu", "Cu", "Cu", "Cu", "Cu", "Cu", "Cu", "Cu", "Cu", "Ga", "Pd", "Pd", "Ga", "Ga", "Cu", "Pd", "Pd", "Pd", "Pd", "Ga", "Pd", "As", "Pd", "Pd", "Pd", "As", "As", "Pd", "Pd", "As", "As", "Ga", "Ga", "Ga", "Ga", "Ga", "As", "As", "As", "As", "As", "Ga", "Ga", "Ga", "Ga", "Ga", "As", "As", "As", "As", "As", "Ga", "Ga", "Ga", "Ga", "Ga", "As", "As", "As", "As", "As", "Ga", "Ga", "Ga", "Ga", "Ga", "As", "As", "As", "As", "As", "Ga", "Ga", "Ga", "Ga", "Ga", "As", "As", "As", "As", "As", "Ga", "Ga", "Ga", "Ga", "Ga", "As", "As", "As", "As", "As", "Ga", "Ga", "Ga", "Ga", "Ga", "As", "As", "As", "As", "As", "Ga", "Ga", "Ga", "Ga", "Ga", "Pd", "Pd", "Pd", "As", "Pd", "Pd", "Pd", "As", "Pd", "Ga", "Ga", "As", "Pd", "Pd", "Pd", "Pd", "Ga", "Cu", "Cu", "Cu", "Cu", "Cu", "Cu", "Cu", "Cu", "Cu", "As", "Ga", "Cu", "Ga", "Pd", "Pd", "Pd", "Pd", "Pd", "Pd", "Pd", "Pd", "Pd", "Pd", "Cu", "Cu", "Cu", "Cu", "Cu", "Cu", "Cu", "Cu", "Cu", "Cu", "Pd", "Pd", "Pd", "Pd", "Pd", "Pd", "Pd", "Pd", "Pd", "Pd", "Cu", "Cu", "Cu", "Cu", "Cu", "Cu", "Cu", "Cu", "Cu", "Cu"], "cartesian_positions_angstrom": [[-7.206, 4.248, -17.579], [-1.313, 6.348, -17.52], [1.937, 8.673, -17.647], [-3.636, 9.557, -17.52], [-0.93, 9.148, -17.53], [1.595, 5.94, -17.528], [-1.657, 3.512, -17.483], [-4.464, 3.924, -17.417], [-4.079, 6.708, -17.339], [1.234, 3.131, -17.39], [-0.434, 1.753, -16.174], [0.292, 7.576, -15.944], [-0.068, 4.832, -15.89], [-3.302, 2.217, -15.907], [-5.163, 8.488, -15.808], [3.209, 7.17, -15.806], [-2.502, 8.008, -15.747], [-2.744, 5.121, -15.742], [-5.725, 5.296, -15.677], [-2.091, 10.774, -15.707], [1.337, 3.211, -14.42], [-1.421, 3.146, -14.406], [1.44, 6.049, -14.239], [1.751, 8.664, -14.204], [-1.215, 6.466, -14.211], [-4.125, 3.844, -14.216], [-4.168, 6.646, -14.135], [-0.804, 9.143, -14.071], [-3.734, 9.618, -13.946], [0.294, 0.825, -13.882], [-6.082, 3.187, -12.999], [-2.365, 4.894, -12.516], [-0.181, 3.683, -12.312], [-5.718, 8.285, -12.251], [2.605, 7.446, -12.099], [-2.343, 7.675, -12.158], [0.229, 8.529, -11.912], [-4.337, 6.08, -11.691], [0.078, 6.089, -11.642], [-4.028, 2.872, -11.536], [-3.755, 9.693, -11.431], [-0.126, 1.477, -11.256], [-1.86, 6.045, -10.095], [1.89, 5.994, -9.984], [-1.722, 10.037, -9.94], [-2.21, 2.002, -9.932], [-6.098, 5.929, -9.903], [-2.015, 4.062, -8.573], [-1.95, 7.998, -8.548], [1.989, 3.986, -8.547], [1.963, 7.995, -8.494], [-5.991, 3.97, -8.466], [-3.985, 8.025, -7.143], [-0.02, 4.006, -7.109], [3.986, 8.015, -7.092], [-3.974, 4.031, -7.078], [-0.003, 7.992, -7.048], [-4.003, 2.009, -5.669], [-4.004, 6.037, -5.68], [-4.012, 10.014, -5.688], [-0.003, 2.003, -5.68], [-0.004, 5.988, -5.657], [2.005, 6.015, -4.253], [-2.005, 2.005, -4.253], [-2.005, 6.015, -4.253], [-2.005, 10.024, -4.253], [-6.015, 6.015, -4.253], [2.005, 8.019, -2.835], [-2.005, 4.01, -2.835], [-2.005, 8.019, -2.835], [-6.015, 4.01, -2.835], [2.005, 4.01, -2.835], [-4.01, 8.019, -1.418], [4.01, 8.019, -1.418], [0.0, 4.01, -1.418], [0.0, 8.019, -1.418], [-4.01, 4.01, -1.418], [-4.01, 10.024, 0.0], [0.0, 2.005, 0.0], [0.0, 6.015, 0.0], [-4.01, 2.005, 0.0], [-4.01, 6.015, 0.0], [-2.005, 6.015, 1.418], [-2.005, 10.024, 1.418], [-6.015, 6.015, 1.418], [2.005, 6.015, 1.418], [-2.005, 2.005, 1.418], [-2.005, 8.019, 2.835], [-6.015, 4.01, 2.835], [2.005, 4.01, 2.835], [2.005, 8.019, 2.835], [-2.005, 4.01, 2.835], [0.0, 4.01, 4.253], [0.0, 8.019, 4.253], [-4.01, 4.01, 4.253], [-4.01, 8.019, 4.253], [0.0, 0.0, 4.253], [-0.031, 6.013, 5.647], [-3.973, 2.0, 5.656], [-3.988, 6.019, 5.71], [-4.05, 10.017, 5.708], [0.0, 2.011, 5.677], [-1.968, 10.03, 7.029], [-6.015, 6.069, 7.087], [1.896, 6.04, 7.11], [-1.969, 6.096, 7.14], [-1.991, 2.023, 7.112], [-6.061, 4.012, 8.435], [1.958, 4.047, 8.565], [-1.891, 4.021, 8.546], [1.978, 8.016, 8.572], [-1.85, 8.099, 8.581], [-3.948, 8.75, 9.718], [-4.083, 4.299, 9.734], [-3.945, 11.569, 9.902], [0.021, 3.261, 10.133], [0.17, 8.798, 10.201], [-2.383, 2.938, 10.932], [1.916, 7.156, 11.225], [-1.844, 7.552, 11.156], [-4.117, 6.424, 11.153], [0.13, 1.284, 11.661], [-6.034, 8.228, 11.311], [-3.656, 9.884, 11.889], [-0.077, 5.681, 11.881], [-0.735, 9.988, 12.264], [-2.141, 1.242, 12.662], [-4.02, 4.308, 12.471], [-6.54, 3.746, 13.051], [-0.424, 3.524, 13.23], [-2.232, 5.767, 13.353], [-5.56, 6.224, 13.264], [0.241, 7.532, 13.459], [-2.313, 8.369, 13.527], [3.067, 7.404, 13.686], [-5.197, 8.886, 13.765], [-2.947, 2.982, 14.086], [-7.167, 4.871, 15.046], [-3.337, 10.12, 14.989], [-4.357, 4.662, 15.11], [-3.791, 7.207, 15.101], [-0.737, 9.624, 15.089], [-1.959, 1.138, 15.183], [1.306, 3.442, 15.097], [-1.562, 4.413, 15.404], [-1.21, 6.958, 15.446], [1.493, 6.598, 15.412], [-5.181, 8.893, 16.619], [-3.169, 2.928, 16.766], [-0.336, 2.545, 16.726], [-5.564, 6.119, 16.838], [3.346, 7.68, 16.778], [-5.92, 3.321, 16.793], [0.054, 5.343, 17.062], [-2.415, 8.615, 16.896], [0.427, 8.194, 17.011], [-2.831, 5.758, 17.058], [-1.227, 7.035, 18.601], [-1.597, 4.046, 18.54], [-1.871, 1.366, 18.47], [1.785, 6.544, 18.522], [-4.031, 7.433, 18.57], [-4.439, 4.458, 18.561], [-0.822, 9.828, 18.577], [1.324, 3.686, 18.549], [-7.155, 4.91, 18.493], [-3.581, 10.159, 18.543], [-2.792, 5.722, 20.164], [-3.15, 2.925, 20.203], [0.488, 8.186, 20.127], [0.057, 5.334, 20.094], [-5.59, 6.099, 20.217], [-6.0, 3.351, 20.29], [-2.388, 8.59, 20.27], [-0.339, 2.526, 20.16], [3.273, 7.788, 20.178], [-5.181, 8.95, 20.233], [-1.113, 6.905, 21.747], [-1.513, 4.127, 21.835], [-1.908, 1.371, 21.866], [1.66, 6.566, 21.771], [-4.028, 7.303, 21.827], [-4.332, 4.533, 21.89], [-0.683, 9.779, 21.859], [1.171, 3.726, 21.834], [-7.245, 4.978, 21.898], [-3.639, 10.207, 21.877]]}, "structure_relaxed_in_r2scan": {"lattice_angstrom": [[4.01, 8.019, 0.0], [-8.019, 4.01, 0.0], [-4.316, -0.163, 40.961]], "species": ["Pd", "Pd", "Pd", "Pd", "Pd", "Pd", "Pd", "Pd", "Pd", "Pd", "Ga", "Cu", "Cu", "Cu", "Cu", "Cu", "Cu", "Cu", "Cu", "Cu", "Ga", "Pd", "Pd", "Ga", "Ga", "Cu", "Pd", "Pd", "Pd", "Pd", "Ga", "Pd", "As", "Pd", "Pd", "Pd", "As", "As", "Pd", "Pd", "As", "As", "Ga", "Ga", "Ga", "Ga", "Ga", "As", "As", "As", "As", "As", "Ga", "Ga", "Ga", "Ga", "Ga", "As", "As", "As", "As", "As", "Ga", "Ga", "Ga", "Ga", "Ga", "As", "As", "As", "As", "As", "Ga", "Ga", "Ga", "Ga", "Ga", "As", "As", "As", "As", "As", "Ga", "Ga", "Ga", "Ga", "Ga", "As", "As", "As", "As", "As", "Ga", "Ga", "Ga", "Ga", "Ga", "As", "As", "As", "As", "As", "Ga", "Ga", "Ga", "Ga", "Ga", "As", "As", "As", "As", "As", "Ga", "Ga", "Ga", "Ga", "Ga", "Pd", "Pd", "Pd", "As", "Pd", "Pd", "Pd", "As", "Pd", "Ga", "Ga", "As", "Pd", "Pd", "Pd", "Pd", "Ga", "Cu", "Cu", "Cu", "Cu", "Cu", "Cu", "Cu", "Cu", "Cu", "As", "Ga", "Cu", "Ga", "Pd", "Pd", "Pd", "Pd", "Pd", "Pd", "Pd", "Pd", "Pd", "Pd", "Cu", "Cu", "Cu", "Cu", "Cu", "Cu", "Cu", "Cu", "Cu", "Cu", "Pd", "Pd", "Pd", "Pd", "Pd", "Pd", "Pd", "Pd", "Pd", "Pd", "Cu", "Cu", "Cu", "Cu", "Cu", "Cu", "Cu", "Cu", "Cu", "Cu"], "cartesian_positions_angstrom": [[-7.208, 4.237, -17.578], [-1.307, 6.341, -17.502], [1.931, 8.67, -17.629], [-3.645, 9.544, -17.502], [-0.929, 9.14, -17.514], [1.583, 5.934, -17.508], [-1.651, 3.504, -17.488], [-4.461, 3.915, -17.412], [-4.078, 6.701, -17.324], [1.223, 3.125, -17.378], [-0.429, 1.738, -16.169], [0.293, 7.569, -15.942], [-0.076, 4.818, -15.885], [-3.303, 2.216, -15.925], [-5.179, 8.47, -15.807], [3.194, 7.15, -15.815], [-2.507, 8.003, -15.755], [-2.746, 5.105, -15.755], [-5.727, 5.302, -15.691], [-2.106, 10.782, -15.723], [1.347, 3.182, -14.384], [-1.442, 3.124, -14.416], [1.423, 6.038, -14.228], [1.729, 8.651, -14.194], [-1.21, 6.465, -14.226], [-4.162, 3.849, -14.245], [-4.159, 6.64, -14.153], [-0.817, 9.169, -14.11], [-3.736, 9.63, -13.979], [0.285, 0.794, -13.886], [-6.086, 3.174, -12.969], [-2.385, 4.864, -12.569], [-0.17, 3.702, -12.323], [-5.672, 8.274, -12.262], [2.585, 7.459, -12.096], [-2.354, 7.667, -12.206], [0.129, 8.473, -11.921], [-4.301, 6.049, -11.615], [0.081, 6.043, -11.578], [-3.984, 2.812, -11.554], [-3.75, 9.701, -11.439], [-0.124, 1.522, -11.243], [-1.96, 6.061, -10.1], [1.922, 5.988, -9.96], [-1.743, 10.068, -9.934], [-2.194, 2.026, -9.916], [-6.094, 5.931, -9.893], [-2.019, 4.083, -8.552], [-1.952, 8.016, -8.543], [2.004, 3.987, -8.532], [1.972, 8.004, -8.489], [-5.986, 3.986, -8.436], [-3.978, 8.029, -7.134], [-0.014, 4.016, -7.112], [3.985, 8.017, -7.08], [-3.971, 4.029, -7.06], [-0.004, 7.993, -7.053], [-4.002, 2.005, -5.663], [-4.003, 6.04, -5.67], [-4.014, 10.016, -5.678], [-0.003, 2.012, -5.677], [-0.002, 5.994, -5.654], [2.005, 6.015, -4.253], [-2.005, 2.005, -4.253], [-2.005, 6.015, -4.253], [-2.005, 10.024, -4.253], [-6.015, 6.015, -4.253], [2.005, 8.019, -2.835], [-2.005, 4.01, -2.835], [-2.005, 8.019, -2.835], [-6.015, 4.01, -2.835], [2.005, 4.01, -2.835], [-4.01, 8.019, -1.418], [4.01, 8.019, -1.418], [0.0, 4.01, -1.418], [0.0, 8.019, -1.418], [-4.01, 4.01, -1.418], [-4.01, 10.024, 0.0], [0.0, 2.005, 0.0], [0.0, 6.015, 0.0], [-4.01, 2.005, 0.0], [-4.01, 6.015, 0.0], [-2.005, 6.015, 1.418], [-2.005, 10.024, 1.418], [-6.015, 6.015, 1.418], [2.005, 6.015, 1.418], [-2.005, 2.005, 1.418], [-2.005, 8.019, 2.835], [-6.015, 4.01, 2.835], [2.005, 4.01, 2.835], [2.005, 8.019, 2.835], [-2.005, 4.01, 2.835], [0.0, 4.01, 4.253], [0.0, 8.019, 4.253], [-4.01, 4.01, 4.253], [-4.01, 8.019, 4.253], [0.0, 0.0, 4.253], [-0.04, 6.018, 5.642], [-3.974, 2.002, 5.658], [-3.99, 6.014, 5.695], [-4.043, 10.02, 5.708], [0.001, 2.01, 5.671], [-1.964, 10.027, 7.052], [-6.011, 6.057, 7.082], [1.896, 6.036, 7.103], [-1.982, 6.099, 7.135], [-1.989, 2.019, 7.118], [-6.062, 4.018, 8.458], [1.95, 4.031, 8.529], [-1.899, 4.032, 8.528], [1.972, 8.01, 8.558], [-1.85, 8.081, 8.578], [-3.969, 8.729, 9.692], [-4.063, 4.314, 9.741], [-3.969, 11.602, 9.924], [0.007, 3.381, 10.134], [0.207, 8.803, 10.204], [-2.366, 2.941, 10.935], [1.883, 7.095, 11.251], [-1.819, 7.559, 11.17], [-4.112, 6.434, 11.19], [0.139, 1.348, 11.664], [-6.006, 8.219, 11.35], [-3.666, 9.88, 11.853], [-0.131, 5.652, 11.847], [-0.731, 9.981, 12.252], [-2.128, 1.224, 12.648], [-4.049, 4.295, 12.469], [-6.554, 3.733, 13.054], [-0.405, 3.544, 13.258], [-2.269, 5.756, 13.383], [-5.57, 6.22, 13.278], [0.229, 7.532, 13.449], [-2.328, 8.378, 13.523], [3.059, 7.392, 13.662], [-5.184, 8.882, 13.786], [-2.925, 2.983, 14.046], [-7.178, 4.852, 15.036], [-3.359, 10.122, 15.012], [-4.342, 4.653, 15.102], [-3.803, 7.221, 15.136], [-0.728, 9.624, 15.091], [-1.962, 1.134, 15.156], [1.361, 3.435, 15.147], [-1.557, 4.396, 15.414], [-1.221, 6.975, 15.439], [1.5, 6.614, 15.413], [-5.196, 8.906, 16.65], [-3.169, 2.918, 16.745], [-0.335, 2.531, 16.717], [-5.551, 6.092, 16.859], [3.335, 7.698, 16.79], [-5.926, 3.325, 16.783], [0.046, 5.365, 17.054], [-2.413, 8.616, 16.9], [0.424, 8.194, 17.006], [-2.823, 5.756, 17.048], [-1.224, 7.026, 18.596], [-1.598, 4.041, 18.528], [-1.884, 1.367, 18.471], [1.777, 6.545, 18.532], [-4.025, 7.417, 18.566], [-4.427, 4.449, 18.556], [-0.81, 9.84, 18.567], [1.311, 3.686, 18.538], [-7.155, 4.906, 18.502], [-3.579, 10.163, 18.548], [-2.787, 5.718, 20.146], [-3.146, 2.924, 20.198], [0.478, 8.181, 20.118], [0.051, 5.336, 20.085], [-5.583, 6.1, 20.198], [-5.998, 3.346, 20.278], [-2.381, 8.583, 20.25], [-0.34, 2.534, 20.137], [3.266, 7.786, 20.174], [-5.185, 8.941, 20.209], [-1.121, 6.899, 21.735], [-1.517, 4.128, 21.817], [-1.906, 1.375, 21.844], [1.66, 6.554, 21.748], [-4.02, 7.31, 21.799], [-4.329, 4.532, 21.86], [-0.689, 9.766, 21.827], [1.17, 3.725, 21.811], [-7.241, 4.984, 21.868], [-3.637, 10.196, 21.849]]}}, {"contact_face": "(100)", "contact_strains_percent": [-4.9, -4.9], "area_angstrom2": 64.3, "formula": "As32Cu32Ga37Pd43", "electron_barrier_eV": 0.59, "hole_barrier_eV": 0.63, "interface_energy_J_per_m2": 0.16, "depth_of_the_deepest_atom_whose_bonding_differs_from_the_bulks_angstrom": 4.3, "k_mesh": [4, 4, 1], "largest_force_eV_per_angstrom": 0.064, "relaxation_settled": true, "thickest_mixed_layer_angstrom": 0.7, "contact_atoms": 75, "contact_atoms_over_3.6_angstrom_from_the_semiconductors": 47, "structure_from_the_learned_potential": {"lattice_angstrom": [[8.019, 0.0, 0.0], [0.0, 8.019, 0.0], [-2.012, 1.977, 39.617]], "species": ["Pd", "Pd", "Pd", "Pd", "Pd", "Pd", "Pd", "Pd", "Cu", "Cu", "Cu", "Cu", "Cu", "Cu", "Cu", "Cu", "Pd", "Pd", "Pd", "Pd", "Pd", "Pd", "Pd", "Pd", "Ga", "Ga", "Ga", "Ga", "Pd", "Pd", "As", "As", "As", "As", "Ga", "Ga", "Ga", "Ga", "As", "As", "As", "As", "Ga", "Ga", "Ga", "Ga", "As", "As", "As", "As", "Ga", "Ga", "Ga", "Ga", "As", "As", "As", "As", "Ga", "Ga", "Ga", "Ga", "As", "As", "As", "As", "Ga", "Ga", "Ga", "Ga", "As", "As", "As", "As", "Ga", "Ga", "Ga", "Ga", "As", "As", "As", "As", "Ga", "Ga", "Ga", "Ga", "As", "As", "As", "As", "Pd", "Ga", "Ga", "Ga", "Ga", "Ga", "Pd", "Pd", "Pd", "Pd", "Pd", "Pd", "Pd", "Pd", "Cu", "Cu", "Cu", "Cu", "Cu", "Cu", "Cu", "Cu", "Pd", "Pd", "Pd", "Pd", "Pd", "Pd", "Pd", "Pd", "Cu", "Cu", "Cu", "Cu", "Cu", "Cu", "Cu", "Cu", "Pd", "Pd", "Pd", "Pd", "Pd", "Pd", "Pd", "Pd", "Cu", "Cu", "Cu", "Cu", "Cu", "Cu", "Cu", "Cu"], "cartesian_positions_angstrom": [[4.017, 6.044, -15.053], [6.02, 4.04, -15.063], [2.01, 4.038, -15.054], [0.004, 6.044, -15.055], [0.005, 2.04, -15.039], [4.016, 2.04, -15.042], [2.01, 8.046, -15.032], [6.02, 8.045, -15.027], [6.02, 2.078, -13.406], [2.011, 2.074, -13.406], [2.01, 5.994, -13.398], [0.002, 4.062, -13.382], [6.02, 5.991, -13.397], [4.017, 4.062, -13.382], [4.013, 8.04, -13.402], [0.005, 8.039, -13.402], [4.015, 2.076, -11.766], [0.005, 2.076, -11.766], [6.02, 8.033, -11.8], [2.011, 8.032, -11.798], [0.005, 6.018, -11.699], [4.014, 6.019, -11.699], [2.01, 4.027, -11.617], [6.02, 4.027, -11.613], [2.01, 6.068, -10.136], [6.02, 6.069, -10.136], [2.01, 1.908, -10.14], [6.02, 1.907, -10.14], [0.004, 0.144, -9.789], [4.014, 0.145, -9.789], [6.017, 3.965, -8.707], [2.008, 3.965, -8.707], [6.018, 7.838, -8.334], [2.009, 7.839, -8.335], [0.002, 4.017, -7.259], [4.012, 4.017, -7.259], [4.012, 0.026, -6.912], [0.003, 0.026, -6.913], [4.01, 5.951, -5.684], [4.011, 2.094, -5.678], [8.02, 5.951, -5.684], [8.02, 2.094, -5.678], [6.015, 2.005, -4.253], [6.015, 6.015, -4.253], [2.005, 2.005, -4.253], [2.005, 6.015, -4.253], [6.015, 4.01, -2.835], [6.015, 0.0, -2.835], [2.005, 4.01, -2.835], [2.005, 0.0, -2.835], [0.0, 0.0, -1.418], [0.0, 4.01, -1.418], [4.01, 0.0, -1.418], [4.01, 4.01, -1.418], [0.0, 2.005, 0.0], [0.0, 6.015, 0.0], [4.01, 2.005, 0.0], [4.01, 6.015, 0.0], [2.005, 6.015, 1.418], [2.005, 2.005, 1.418], [6.015, 6.015, 1.418], [6.015, 2.005, 1.418], [2.005, 0.0, 2.835], [2.005, 4.01, 2.835], [6.015, 0.0, 2.835], [6.015, 4.01, 2.835], [4.01, 4.01, 4.253], [4.01, 0.0, 4.253], [8.019, 4.01, 4.253], [8.019, 0.0, 4.253], [4.008, 6.029, 5.662], [4.008, 1.99, 5.663], [8.018, 6.018, 5.686], [8.018, 2.001, 5.686], [5.999, 1.981, 7.09], [2.018, 6.044, 7.091], [2.018, 1.98, 7.091], [5.999, 6.045, 7.09], [2.105, 4.011, 8.473], [5.912, 4.012, 8.472], [5.996, 0.002, 8.569], [2.018, 0.001, 8.57], [-0.001, 4.016, 9.623], [8.016, 0.003, 9.962], [4.007, 0.001, 10.035], [4.008, 4.012, 10.082], [-0.006, 2.21, 11.326], [-0.007, 5.813, 11.329], [4.004, 6.033, 11.501], [4.004, 1.987, 11.499], [8.011, 0.004, 12.572], [1.999, 1.894, 13.016], [1.998, 6.135, 13.015], [6.003, 1.892, 13.017], [6.005, 6.135, 13.017], [8.012, 4.012, 13.242], [5.962, 4.012, 14.566], [2.042, 4.014, 14.57], [4.002, 2.017, 14.617], [4.002, 6.01, 14.612], [2.014, 0.004, 14.672], [5.991, 0.004, 14.674], [8.012, 6.076, 14.735], [8.012, 1.948, 14.734], [4.004, 4.015, 16.323], [4.002, 0.005, 16.329], [8.01, 4.014, 16.32], [2.037, 2.028, 16.344], [5.969, 2.031, 16.343], [5.97, 5.999, 16.341], [2.037, 6.002, 16.343], [8.015, 0.003, 16.393], [8.014, 2.024, 17.971], [8.014, 6.002, 17.976], [5.999, 0.003, 17.985], [2.01, 0.004, 17.991], [4.005, 6.014, 18.002], [2.0, 4.014, 17.997], [6.008, 4.014, 18.001], [4.004, 2.013, 18.008], [4.002, 4.018, 19.645], [1.987, 2.01, 19.636], [4.007, -0.0, 19.645], [1.994, 6.019, 19.638], [8.016, 4.011, 19.64], [6.022, 2.006, 19.636], [8.012, 0.007, 19.618], [6.016, 6.024, 19.638], [1.999, 4.012, 21.287], [8.015, 2.004, 21.288], [1.996, 0.006, 21.279], [8.016, 6.02, 21.28], [6.012, 4.012, 21.282], [4.006, 2.008, 21.274], [6.016, 0.006, 21.284], [4.006, 6.017, 21.287], [4.008, 4.0, 22.929], [2.005, 2.012, 22.931], [4.005, 0.012, 22.921], [1.998, 6.019, 22.922], [8.015, 4.007, 22.93], [6.007, 2.014, 22.932], [8.018, 0.006, 22.931], [6.014, 6.016, 22.921]]}, "structure_relaxed_in_r2scan": {"lattice_angstrom": [[8.019, 0.0, 0.0], [0.0, 8.019, 0.0], [-2.015, 1.969, 39.575]], "species": ["Pd", "Pd", "Pd", "Pd", "Pd", "Pd", "Pd", "Pd", "Cu", "Cu", "Cu", "Cu", "Cu", "Cu", "Cu", "Cu", "Pd", "Pd", "Pd", "Pd", "Pd", "Pd", "Pd", "Pd", "Ga", "Ga", "Ga", "Ga", "Pd", "Pd", "As", "As", "As", "As", "Ga", "Ga", "Ga", "Ga", "As", "As", "As", "As", "Ga", "Ga", "Ga", "Ga", "As", "As", "As", "As", "Ga", "Ga", "Ga", "Ga", "As", "As", "As", "As", "Ga", "Ga", "Ga", "Ga", "As", "As", "As", "As", "Ga", "Ga", "Ga", "Ga", "As", "As", "As", "As", "Ga", "Ga", "Ga", "Ga", "As", "As", "As", "As", "Ga", "Ga", "Ga", "Ga", "As", "As", "As", "As", "Pd", "Ga", "Ga", "Ga", "Ga", "Ga", "Pd", "Pd", "Pd", "Pd", "Pd", "Pd", "Pd", "Pd", "Cu", "Cu", "Cu", "Cu", "Cu", "Cu", "Cu", "Cu", "Pd", "Pd", "Pd", "Pd", "Pd", "Pd", "Pd", "Pd", "Cu", "Cu", "Cu", "Cu", "Cu", "Cu", "Cu", "Cu", "Pd", "Pd", "Pd", "Pd", "Pd", "Pd", "Pd", "Pd", "Cu", "Cu", "Cu", "Cu", "Cu", "Cu", "Cu", "Cu"], "cartesian_positions_angstrom": [[4.014, 6.063, -15.04], [6.018, 4.049, -15.038], [2.008, 4.049, -15.028], [0.002, 6.063, -15.05], [0.003, 2.038, -15.021], [4.013, 2.038, -15.031], [2.008, 8.05, -15.036], [6.018, 8.048, -15.001], [6.015, 2.027, -13.418], [2.011, 2.013, -13.424], [2.004, 6.069, -13.397], [0.003, 4.08, -13.419], [6.021, 6.053, -13.394], [4.013, 4.074, -13.419], [3.996, 8.04, -13.367], [0.02, 8.034, -13.367], [4.004, 2.086, -11.784], [0.011, 2.084, -11.79], [6.017, 8.042, -11.7], [2.008, 8.041, -11.657], [0.006, 6.047, -11.678], [4.009, 6.046, -11.685], [2.007, 4.035, -11.807], [6.018, 4.032, -11.806], [2.011, 5.88, -10.158], [6.015, 5.882, -10.172], [2.006, 2.037, -10.174], [6.019, 2.042, -10.196], [-0.072, 0.29, -9.69], [4.087, 0.288, -9.69], [6.016, 3.909, -8.581], [2.007, 3.926, -8.575], [6.018, 7.547, -8.326], [2.007, 7.711, -8.456], [-0.001, 4.013, -7.181], [4.014, 4.012, -7.181], [3.999, 0.068, -7.008], [0.016, 0.069, -7.008], [4.004, 5.994, -5.687], [4.008, 2.071, -5.66], [8.025, 5.995, -5.687], [8.021, 2.072, -5.66], [6.015, 2.005, -4.253], [6.015, 6.015, -4.253], [2.005, 2.005, -4.253], [2.005, 6.015, -4.253], [6.015, 4.01, -2.835], [6.015, 0.0, -2.835], [2.005, 4.01, -2.835], [2.005, 0.0, -2.835], [0.0, 0.0, -1.418], [0.0, 4.01, -1.418], [4.01, 0.0, -1.418], [4.01, 4.01, -1.418], [0.0, 2.005, 0.0], [0.0, 6.015, 0.0], [4.01, 2.005, 0.0], [4.01, 6.015, 0.0], [2.005, 6.015, 1.418], [2.005, 2.005, 1.418], [6.015, 6.015, 1.418], [6.015, 2.005, 1.418], [2.005, 0.0, 2.835], [2.005, 4.01, 2.835], [6.015, 0.0, 2.835], [6.015, 4.01, 2.835], [4.01, 4.01, 4.253], [4.01, 0.0, 4.253], [8.019, 4.01, 4.253], [8.019, 0.0, 4.253], [4.01, 6.03, 5.663], [4.009, 1.99, 5.663], [8.019, 6.018, 5.687], [8.019, 2.002, 5.686], [6.0, 1.981, 7.1], [2.019, 6.042, 7.102], [2.018, 1.981, 7.1], [6.0, 6.042, 7.101], [2.101, 4.01, 8.474], [5.919, 4.01, 8.474], [5.999, 0.003, 8.575], [2.018, 0.003, 8.576], [0.0, 4.019, 9.664], [8.017, 0.003, 9.984], [4.008, 0.005, 10.05], [4.011, 4.015, 10.072], [0.002, 2.2, 11.346], [0.003, 5.827, 11.348], [4.009, 6.024, 11.48], [4.009, 2.008, 11.489], [8.002, 0.006, 12.605], [2.027, 1.892, 13.046], [2.038, 6.121, 13.048], [5.984, 1.884, 13.05], [5.974, 6.129, 13.052], [8.012, 4.014, 13.255], [5.958, 4.01, 14.586], [2.045, 4.01, 14.592], [4.003, 2.006, 14.664], [4.003, 6.014, 14.686], [2.013, -0.0, 14.687], [5.991, -0.0, 14.701], [8.013, 6.064, 14.741], [8.013, 1.958, 14.742], [4.005, 4.002, 16.346], [3.998, 0.009, 16.342], [8.009, 4.011, 16.314], [2.04, 2.028, 16.352], [5.965, 2.037, 16.352], [5.975, 5.988, 16.353], [2.031, 5.997, 16.353], [8.018, -0.0, 16.386], [8.013, 2.021, 17.949], [8.013, 6.003, 17.96], [6.002, 0.002, 17.968], [2.004, 0.002, 17.981], [4.003, 6.015, 17.985], [1.993, 4.012, 17.989], [6.012, 4.012, 18.001], [4.003, 2.009, 18.003], [3.998, 4.023, 19.619], [1.978, 2.001, 19.621], [4.008, -0.007, 19.623], [1.991, 6.02, 19.621], [8.017, 4.009, 19.629], [6.028, 1.992, 19.621], [8.008, 0.006, 19.604], [6.015, 6.029, 19.62], [2.0, 4.014, 21.266], [8.012, 2.002, 21.277], [1.995, 0.001, 21.261], [8.013, 6.02, 21.268], [6.006, 4.014, 21.254], [4.003, 2.005, 21.243], [6.011, 0.001, 21.273], [4.003, 6.017, 21.271], [4.007, 3.995, 22.91], [2.013, 2.014, 22.902], [3.999, 0.01, 22.9], [1.997, 6.018, 22.909], [8.008, 4.01, 22.906], [5.993, 2.022, 22.903], [8.017, -0.005, 22.905], [6.008, 6.01, 22.909]]}}, {"contact_face": "(100)", "contact_strains_percent": [0.3, 0.3], "area_angstrom2": 80.4, "formula": "As35Cu36Ga39Pd47", "electron_barrier_eV": 0.72, "hole_barrier_eV": 0.51, "interface_energy_J_per_m2": 0.24, "depth_of_the_deepest_atom_whose_bonding_differs_from_the_bulks_angstrom": 4.3, "k_mesh": [4, 4, 1], "largest_force_eV_per_angstrom": 0.088, "relaxation_settled": true, "thickest_mixed_layer_angstrom": 5.3, "contact_atoms": 83, "contact_atoms_over_3.6_angstrom_from_the_semiconductors": 31, "structure_from_the_learned_potential": {"lattice_angstrom": [[4.01, 8.019, 0.0], [-8.019, 4.01, 0.0], [-2.265, 2.961, 34.02]], "species": ["Pd", "Pd", "Pd", "Pd", "Pd", "Pd", "Pd", "Pd", "Pd", "Cu", "Cu", "Cu", "Cu", "Cu", "Cu", "Cu", "Cu", "Cu", "Ga", "Ga", "Ga", "Ga", "Pd", "Pd", "Pd", "Pd", "Pd", "Pd", "Pd", "Pd", "Pd", "As", "As", "As", "Pd", "As", "As", "Ga", "Ga", "Ga", "Ga", "Ga", "As", "As", "As", "As", "As", "Ga", "Ga", "Ga", "Ga", "Ga", "As", "As", "As", "As", "As", "Ga", "Ga", "Ga", "Ga", "Ga", "As", "As", "As", "As", "As", "Ga", "Ga", "Ga", "Ga", "Ga", "As", "As", "As", "As", "As", "Ga", "Ga", "Ga", "Ga", "Ga", "As", "As", "As", "As", "As", "Ga", "Ga", "Ga", "Ga", "Pd", "Ga", "As", "As", "As", "Pd", "As", "Pd", "As", "Pd", "Pd", "Ga", "Pd", "Cu", "Pd", "Ga", "Pd", "Pd", "Pd", "Ga", "Cu", "Cu", "Cu", "Cu", "Cu", "Cu", "Cu", "Cu", "Ga", "Ga", "Pd", "Pd", "Pd", "Pd", "Pd", "Pd", "Pd", "Pd", "Pd", "Cu", "Cu", "Cu", "Cu", "Cu", "Cu", "Cu", "Cu", "Cu", "Pd", "Pd", "Pd", "Pd", "Pd", "Pd", "Pd", "Pd", "Pd", "Cu", "Cu", "Cu", "Cu", "Cu", "Cu", "Cu", "Cu", "Cu"], "cartesian_positions_angstrom": [[-3.601, 8.674, -14.06], [1.886, 6.111, -13.999], [-0.634, 7.474, -14.04], [-1.998, 4.75, -13.927], [-6.211, 3.402, -13.929], [-3.546, 1.945, -13.954], [-4.731, 6.204, -13.911], [-0.722, 0.61, -13.861], [0.479, 3.513, -13.833], [-4.097, 4.085, -12.63], [-1.72, 9.348, -12.573], [-2.556, 6.815, -12.545], [-1.578, 2.594, -12.515], [-6.705, 5.517, -12.489], [-0.03, 5.69, -12.348], [-4.172, 10.438, -12.377], [-5.582, 8.225, -12.319], [1.373, 7.984, -12.297], [-3.768, 2.053, -11.327], [-4.512, 6.121, -11.312], [0.215, 3.652, -11.16], [-0.428, 0.379, -11.129], [-6.089, 3.378, -10.995], [-2.134, 4.707, -10.964], [-0.753, 7.708, -10.914], [-3.504, 8.497, -10.773], [1.924, 6.083, -10.471], [-1.705, 2.084, -9.894], [-6.571, 5.97, -9.859], [-0.48, 9.888, -8.951], [-3.824, 6.066, -8.946], [1.939, 4.163, -8.758], [-2.073, 7.946, -8.765], [2.051, 7.921, -8.711], [-0.481, 5.954, -8.864], [-5.985, 3.912, -8.572], [-2.102, 4.079, -8.52], [4.001, 7.976, -7.178], [0.05, 4.003, -7.124], [-4.114, 8.066, -7.163], [0.108, 7.964, -7.15], [-4.066, 4.019, -7.024], [-4.007, 1.96, -5.682], [-4.024, 6.063, -5.672], [-4.007, 10.025, -5.699], [0.0, 1.977, -5.73], [0.006, 5.996, -5.663], [2.005, 6.015, -4.253], [-2.005, 2.005, -4.253], [-2.005, 6.015, -4.253], [-2.005, 10.024, -4.253], [-6.015, 6.015, -4.253], [2.005, 8.019, -2.835], [-2.005, 4.01, -2.835], [-2.005, 8.019, -2.835], [-6.015, 4.01, -2.835], [2.005, 4.01, -2.835], [-4.01, 8.019, -1.418], [4.01, 8.019, -1.418], [0.0, 4.01, -1.418], [0.0, 8.019, -1.418], [-4.01, 4.01, -1.418], [-4.01, 10.024, 0.0], [0.0, 2.005, 0.0], [0.0, 6.015, 0.0], [-4.01, 2.005, 0.0], [-4.01, 6.015, 0.0], [-2.005, 6.015, 1.418], [-2.005, 10.024, 1.418], [-6.015, 6.015, 1.418], [2.005, 6.015, 1.418], [-2.005, 2.005, 1.418], [-2.005, 8.019, 2.835], [-6.015, 4.01, 2.835], [2.005, 4.01, 2.835], [2.005, 8.019, 2.835], [-2.005, 4.01, 2.835], [0.0, 4.01, 4.253], [0.0, 8.019, 4.253], [-4.01, 4.01, 4.253], [-4.01, 8.019, 4.253], [0.0, 0.0, 4.253], [0.089, 5.998, 5.694], [-4.018, 1.969, 5.688], [-3.97, 6.072, 5.696], [-3.96, 10.012, 5.678], [-0.068, 2.001, 5.669], [-6.05, 6.203, 6.963], [-2.038, 1.681, 7.083], [-1.989, 9.948, 7.143], [2.105, 5.801, 7.104], [-3.337, 7.601, 7.613], [-1.358, 6.191, 7.681], [-5.844, 4.26, 8.436], [1.981, 7.717, 8.571], [1.803, 3.964, 8.706], [-3.4, 5.173, 9.095], [-2.109, 3.024, 9.146], [-4.594, 2.338, 9.301], [-2.44, 8.639, 9.571], [-0.543, 4.809, 9.585], [-0.238, 7.558, 9.656], [0.152, 0.272, 9.822], [-4.497, 7.561, 10.61], [-5.584, 4.99, 10.868], [-0.487, 2.356, 11.006], [-2.079, 6.252, 11.086], [-2.828, 10.414, 11.187], [2.202, 7.559, 11.168], [-3.096, 3.589, 11.345], [1.272, 5.103, 11.268], [-0.339, 9.218, 11.569], [-6.308, 6.901, 12.4], [-7.649, 4.425, 12.534], [-0.926, 4.482, 12.493], [0.046, 6.971, 12.53], [-4.795, 9.551, 12.531], [-3.935, 5.754, 12.582], [-2.494, 8.258, 12.594], [-2.218, 1.613, 12.74], [-5.104, 3.233, 12.823], [2.294, 7.57, 14.013], [1.097, 4.995, 13.946], [-2.957, 3.703, 14.111], [-0.284, 2.432, 14.045], [-0.383, 9.059, 14.109], [-3.025, 10.411, 14.158], [-1.838, 6.316, 14.083], [-5.822, 5.115, 14.22], [-4.437, 7.655, 14.174], [2.977, 5.635, 15.665], [-2.425, 8.349, 15.612], [0.242, 6.916, 15.513], [1.602, 3.134, 15.704], [-3.787, 5.648, 15.653], [-0.877, 4.427, 15.55], [0.164, 0.397, 15.646], [-4.985, 3.111, 15.649], [-2.267, 1.632, 15.568], [-4.373, 7.631, 17.171], [-1.77, 6.322, 17.056], [0.973, 5.066, 17.205], [-5.803, 5.064, 17.145], [-2.898, 3.696, 17.032], [-0.368, 2.447, 17.151], [-3.004, 10.426, 17.062], [-0.344, 9.02, 16.972], [2.202, 7.622, 17.065], [3.085, 5.677, 18.574], [-2.327, 8.392, 18.496], [0.121, 7.051, 18.547], [1.639, 3.051, 18.7], [-3.719, 5.572, 18.652], [-1.048, 4.467, 18.702], [0.155, 0.354, 18.546], [-4.902, 3.043, 18.462], [-2.394, 1.66, 18.507]]}, "structure_relaxed_in_r2scan": {"lattice_angstrom": [[4.01, 8.019, 0.0], [-8.019, 4.01, 0.0], [-2.257, 2.963, 33.969]], "species": ["Pd", "Pd", "Pd", "Pd", "Pd", "Pd", "Pd", "Pd", "Pd", "Cu", "Cu", "Cu", "Cu", "Cu", "Cu", "Cu", "Cu", "Cu", "Ga", "Ga", "Ga", "Ga", "Pd", "Pd", "Pd", "Pd", "Pd", "Pd", "Pd", "Pd", "Pd", "As", "As", "As", "Pd", "As", "As", "Ga", "Ga", "Ga", "Ga", "Ga", "As", "As", "As", "As", "As", "Ga", "Ga", "Ga", "Ga", "Ga", "As", "As", "As", "As", "As", "Ga", "Ga", "Ga", "Ga", "Ga", "As", "As", "As", "As", "As", "Ga", "Ga", "Ga", "Ga", "Ga", "As", "As", "As", "As", "As", "Ga", "Ga", "Ga", "Ga", "Ga", "As", "As", "As", "As", "As", "Ga", "Ga", "Ga", "Ga", "Pd", "Ga", "As", "As", "As", "Pd", "As", "Pd", "As", "Pd", "Pd", "Ga", "Pd", "Cu", "Pd", "Ga", "Pd", "Pd", "Pd", "Ga", "Cu", "Cu", "Cu", "Cu", "Cu", "Cu", "Cu", "Cu", "Ga", "Ga", "Pd", "Pd", "Pd", "Pd", "Pd", "Pd", "Pd", "Pd", "Pd", "Cu", "Cu", "Cu", "Cu", "Cu", "Cu", "Cu", "Cu", "Cu", "Pd", "Pd", "Pd", "Pd", "Pd", "Pd", "Pd", "Pd", "Pd", "Cu", "Cu", "Cu", "Cu", "Cu", "Cu", "Cu", "Cu", "Cu"], "cartesian_positions_angstrom": [[-3.605, 8.681, -14.033], [1.875, 6.107, -14.004], [-0.65, 7.463, -14.016], [-2.015, 4.747, -13.909], [-6.218, 3.412, -13.912], [-3.551, 1.96, -13.916], [-4.748, 6.192, -13.868], [-0.725, 0.629, -13.84], [0.463, 3.494, -13.807], [-4.115, 4.085, -12.601], [-1.73, 9.36, -12.568], [-2.556, 6.812, -12.534], [-1.581, 2.609, -12.475], [-6.729, 5.5, -12.44], [-0.029, 5.677, -12.34], [-4.182, 10.465, -12.397], [-5.607, 8.25, -12.332], [1.37, 7.971, -12.328], [-3.761, 2.044, -11.327], [-4.529, 6.152, -11.318], [0.223, 3.65, -11.123], [-0.473, 0.374, -11.093], [-6.125, 3.364, -10.977], [-2.136, 4.715, -10.965], [-0.738, 7.724, -10.944], [-3.532, 8.503, -10.792], [1.943, 6.103, -10.449], [-1.729, 2.095, -9.842], [-6.544, 5.968, -9.808], [-0.546, 9.875, -9.003], [-3.803, 6.095, -8.983], [1.933, 4.179, -8.742], [-2.08, 7.948, -8.769], [2.092, 7.921, -8.685], [-0.506, 5.976, -8.901], [-5.959, 3.903, -8.535], [-2.105, 4.108, -8.487], [4.028, 7.977, -7.165], [0.032, 4.02, -7.126], [-4.086, 8.057, -7.175], [0.086, 7.976, -7.194], [-4.047, 4.021, -7.012], [-4.001, 1.962, -5.672], [-4.023, 6.065, -5.653], [-4.008, 10.023, -5.69], [0.002, 1.983, -5.721], [0.01, 6.017, -5.658], [2.005, 6.015, -4.253], [-2.005, 2.005, -4.253], [-2.005, 6.015, -4.253], [-2.005, 10.024, -4.253], [-6.015, 6.015, -4.253], [2.005, 8.019, -2.835], [-2.005, 4.01, -2.835], [-2.005, 8.019, -2.835], [-6.015, 4.01, -2.835], [2.005, 4.01, -2.835], [-4.01, 8.019, -1.418], [4.01, 8.019, -1.418], [0.0, 4.01, -1.418], [0.0, 8.019, -1.418], [-4.01, 4.01, -1.418], [-4.01, 10.024, 0.0], [0.0, 2.005, 0.0], [0.0, 6.015, 0.0], [-4.01, 2.005, 0.0], [-4.01, 6.015, 0.0], [-2.005, 6.015, 1.418], [-2.005, 10.024, 1.418], [-6.015, 6.015, 1.418], [2.005, 6.015, 1.418], [-2.005, 2.005, 1.418], [-2.005, 8.019, 2.835], [-6.015, 4.01, 2.835], [2.005, 4.01, 2.835], [2.005, 8.019, 2.835], [-2.005, 4.01, 2.835], [0.0, 4.01, 4.253], [0.0, 8.019, 4.253], [-4.01, 4.01, 4.253], [-4.01, 8.019, 4.253], [0.0, 0.0, 4.253], [0.088, 5.995, 5.697], [-4.016, 1.971, 5.683], [-3.974, 6.08, 5.717], [-3.949, 10.021, 5.672], [-0.073, 2.0, 5.652], [-6.067, 6.189, 6.968], [-2.031, 1.696, 7.081], [-1.971, 9.898, 7.156], [2.117, 5.785, 7.103], [-3.304, 7.682, 7.608], [-1.415, 6.149, 7.651], [-5.82, 4.28, 8.469], [2.046, 7.72, 8.527], [1.784, 3.953, 8.703], [-3.406, 5.226, 9.12], [-2.16, 3.051, 9.108], [-4.624, 2.312, 9.309], [-2.434, 8.594, 9.649], [-0.554, 4.794, 9.566], [-0.206, 7.55, 9.598], [0.134, 0.267, 9.789], [-4.532, 7.565, 10.637], [-5.618, 5.011, 10.912], [-0.494, 2.352, 11.007], [-2.058, 6.269, 11.091], [-2.837, 10.446, 11.216], [2.189, 7.595, 11.185], [-3.116, 3.588, 11.355], [1.263, 5.107, 11.246], [-0.338, 9.174, 11.557], [-6.323, 6.924, 12.432], [-7.68, 4.437, 12.556], [-0.943, 4.484, 12.502], [0.04, 6.944, 12.543], [-4.814, 9.572, 12.547], [-3.917, 5.765, 12.583], [-2.499, 8.27, 12.6], [-2.242, 1.634, 12.77], [-5.086, 3.194, 12.862], [2.284, 7.583, 14.026], [1.093, 4.99, 13.94], [-2.959, 3.719, 14.126], [-0.294, 2.445, 14.049], [-0.385, 9.029, 14.103], [-3.04, 10.407, 14.154], [-1.849, 6.328, 14.09], [-5.819, 5.111, 14.196], [-4.428, 7.66, 14.174], [2.966, 5.65, 15.65], [-2.417, 8.361, 15.613], [0.252, 6.913, 15.524], [1.603, 3.117, 15.681], [-3.79, 5.649, 15.652], [-0.894, 4.433, 15.555], [0.171, 0.396, 15.627], [-4.995, 3.094, 15.646], [-2.286, 1.644, 15.576], [-4.386, 7.643, 17.14], [-1.773, 6.332, 17.048], [0.98, 5.051, 17.184], [-5.804, 5.067, 17.124], [-2.916, 3.696, 17.03], [-0.368, 2.441, 17.129], [-3.016, 10.421, 17.048], [-0.346, 9.017, 16.983], [2.21, 7.635, 17.053], [3.068, 5.683, 18.559], [-2.344, 8.383, 18.479], [0.138, 7.031, 18.529], [1.636, 3.045, 18.666], [-3.729, 5.592, 18.619], [-1.041, 4.46, 18.662], [0.171, 0.355, 18.535], [-4.927, 3.055, 18.452], [-2.385, 1.668, 18.494]]}}, {"contact_face": "(110)", "contact_strains_percent": [0.9, -4.9], "area_angstrom2": 48.2, "formula": "As24Cu22Ga23Pd30", "electron_barrier_eV": 0.66, "hole_barrier_eV": 0.56, "interface_energy_J_per_m2": 0.28, "k_mesh": [6, 4, 1], "largest_force_eV_per_angstrom": 0.052, "relaxation_settled": true, "thickest_mixed_layer_angstrom": 2.5, "contact_atoms": 52, "contact_atoms_over_3.6_angstrom_from_the_semiconductors": 25, "structure_from_the_learned_potential": {"lattice_angstrom": [[4.01, 4.01, 0.0], [-8.019, 4.01, 0.0], [-1.116, -1.088, 35.988]], "species": ["Cu", "Cu", "Cu", "Pd", "Pd", "Cu", "Pd", "Pd", "Ga", "Ga", "Pd", "Pd", "Cu", "Pd", "Pd", "As", "As", "As", "Ga", "Ga", "Ga", "As", "As", "As", "Ga", "Ga", "Ga", "As", "As", "As", "Ga", "Ga", "Ga", "As", "As", "As", "Ga", "Ga", "Ga", "As", "As", "As", "Ga", "Ga", "Ga", "As", "As", "As", "Ga", "Ga", "Ga", "As", "As", "As", "Ga", "Ga", "Ga", "Pd", "Pd", "Pd", "Pd", "Pd", "Pd", "Cu", "As", "As", "As", "Cu", "Pd", "Pd", "Pd", "Cu", "Cu", "Cu", "Pd", "Pd", "Pd", "Pd", "Pd", "Cu", "Cu", "Cu", "Cu", "Pd", "Pd", "Pd", "Pd", "Cu", "Cu", "Cu", "Cu", "Pd", "Pd", "Pd", "Pd", "Cu", "Cu", "Cu", "Cu"], "cartesian_positions_angstrom": [[-5.262, 3.313, -12.667], [-3.253, 5.33, -12.63], [-0.252, 2.31, -12.31], [-0.752, 4.77, -12.715], [-2.706, 2.857, -12.725], [1.791, 4.37, -12.274], [-7.721, 3.8, -12.258], [-5.743, 5.857, -12.363], [-3.961, 2.035, -10.792], [1.001, 1.174, -10.293], [-4.441, 4.428, -10.387], [0.443, 3.637, -10.136], [3.048, 3.07, -10.167], [-2.328, 6.116, -10.251], [-1.637, 1.882, -10.059], [-2.007, 4.04, -8.822], [-6.041, 3.759, -8.47], [2.061, 4.232, -8.335], [-3.919, 3.976, -7.171], [-0.097, 4.05, -7.149], [4.06, 3.978, -6.964], [-4.005, 5.944, -5.673], [0.003, 2.047, -5.689], [-4.014, 2.01, -5.685], [-2.005, 2.005, -4.253], [-2.005, 6.015, -4.253], [-6.015, 6.015, -4.253], [-2.005, 4.01, -2.835], [-6.015, 4.01, -2.835], [2.005, 4.01, -2.835], [0.0, 0.0, -1.418], [0.0, 4.01, -1.418], [-4.01, 4.01, -1.418], [0.0, 2.005, 0.0], [0.0, 6.015, 0.0], [-4.01, 6.015, 0.0], [-2.005, 6.015, 1.418], [2.005, 2.005, 1.418], [-2.005, 2.005, 1.418], [-6.015, 4.01, 2.835], [2.005, 4.01, 2.835], [-2.005, 4.01, 2.835], [0.0, 4.01, 4.253], [-4.01, 4.01, 4.253], [0.0, 0.0, 4.253], [0.009, 6.011, 5.658], [-4.006, 6.012, 5.679], [-0.01, 2.01, 5.705], [-1.98, 5.952, 7.051], [-6.006, 5.979, 7.103], [-2.037, 2.017, 7.112], [2.053, 4.004, 8.566], [-5.996, 3.938, 8.519], [-2.082, 4.026, 8.564], [-0.038, 3.529, 9.799], [-3.785, 7.575, 10.259], [-4.079, 4.127, 10.084], [-1.329, 1.444, 10.568], [1.638, 1.726, 10.517], [-3.923, 5.829, 11.977], [-0.052, 3.246, 12.279], [-3.014, 3.201, 12.129], [-5.703, 3.534, 12.169], [-0.106, 0.311, 12.832], [1.627, 5.0, 12.78], [-1.555, 5.153, 12.556], [1.879, 1.858, 13.064], [-4.368, 4.292, 14.434], [0.118, 5.784, 14.565], [-4.858, 6.779, 14.976], [-1.859, 3.782, 14.624], [-1.341, 1.296, 14.956], [-2.431, 6.319, 14.511], [0.619, 3.267, 14.975], [-6.856, 4.739, 15.092], [1.794, 4.114, 17.152], [-5.228, 3.118, 16.728], [-0.215, 2.102, 17.168], [-3.227, 5.114, 16.717], [-5.691, 5.62, 17.207], [-0.698, 4.61, 16.772], [-3.722, 7.583, 17.206], [-2.714, 2.592, 16.767], [0.186, 5.71, 18.933], [-6.822, 4.706, 19.35], [-1.809, 3.708, 18.928], [-4.817, 6.714, 19.356], [0.686, 3.218, 19.34], [-2.325, 6.218, 18.925], [-1.323, 1.208, 19.338], [-4.326, 4.218, 18.923], [-5.219, 3.103, 21.126], [-0.199, 2.101, 21.516], [-3.208, 5.092, 21.128], [1.798, 4.104, 21.517], [-0.693, 4.59, 21.105], [-3.708, 7.584, 21.514], [-2.692, 2.579, 21.061], [-5.684, 5.605, 21.503]]}, "structure_relaxed_in_r2scan": {"lattice_angstrom": [[4.01, 4.01, 0.0], [-8.019, 4.01, 0.0], [-1.06, -1.146, 35.987]], "species": ["Cu", "Cu", "Cu", "Pd", "Pd", "Cu", "Pd", "Pd", "Ga", "Ga", "Pd", "Pd", "Cu", "Pd", "Pd", "As", "As", "As", "Ga", "Ga", "Ga", "As", "As", "As", "Ga", "Ga", "Ga", "As", "As", "As", "Ga", "Ga", "Ga", "As", "As", "As", "Ga", "Ga", "Ga", "As", "As", "As", "Ga", "Ga", "Ga", "As", "As", "As", "Ga", "Ga", "Ga", "As", "As", "As", "Ga", "Ga", "Ga", "Pd", "Pd", "Pd", "Pd", "Pd", "Pd", "Cu", "As", "As", "As", "Cu", "Pd", "Pd", "Pd", "Cu", "Cu", "Cu", "Pd", "Pd", "Pd", "Pd", "Pd", "Cu", "Cu", "Cu", "Cu", "Pd", "Pd", "Pd", "Pd", "Cu", "Cu", "Cu", "Cu", "Pd", "Pd", "Pd", "Pd", "Cu", "Cu", "Cu", "Cu"], "cartesian_positions_angstrom": [[-5.294, 3.33, -12.691], [-3.285, 5.36, -12.635], [-0.292, 2.325, -12.335], [-0.774, 4.796, -12.724], [-2.747, 2.889, -12.736], [1.78, 4.406, -12.291], [-7.746, 3.828, -12.242], [-5.78, 5.893, -12.38], [-3.962, 2.034, -10.795], [1.033, 1.182, -10.28], [-4.463, 4.413, -10.438], [0.447, 3.641, -10.208], [3.04, 3.039, -10.175], [-2.333, 6.071, -10.239], [-1.621, 1.869, -10.056], [-1.977, 4.018, -8.779], [-6.031, 3.752, -8.466], [2.047, 4.204, -8.329], [-3.919, 3.967, -7.178], [-0.079, 4.047, -7.124], [4.053, 3.972, -6.977], [-4.005, 5.938, -5.67], [0.008, 2.037, -5.676], [-4.012, 2.015, -5.667], [-2.005, 2.005, -4.253], [-2.005, 6.015, -4.253], [-6.015, 6.015, -4.253], [-2.005, 4.01, -2.835], [-6.015, 4.01, -2.835], [2.005, 4.01, -2.835], [0.0, 0.0, -1.418], [0.0, 4.01, -1.418], [-4.01, 4.01, -1.418], [0.0, 2.005, 0.0], [0.0, 6.015, 0.0], [-4.01, 6.015, 0.0], [-2.005, 6.015, 1.418], [2.005, 2.005, 1.418], [-2.005, 2.005, 1.418], [-6.015, 4.01, 2.835], [2.005, 4.01, 2.835], [-2.005, 4.01, 2.835], [0.0, 4.01, 4.253], [-4.01, 4.01, 4.253], [0.0, 0.0, 4.253], [0.004, 6.015, 5.644], [-4.021, 6.016, 5.667], [-0.011, 2.015, 5.704], [-1.993, 5.978, 7.033], [-6.008, 5.999, 7.118], [-2.048, 2.034, 7.111], [2.019, 4.035, 8.558], [-5.988, 3.95, 8.507], [-2.082, 4.054, 8.538], [-0.042, 3.537, 9.808], [-3.763, 7.559, 10.229], [-4.064, 4.12, 10.065], [-1.264, 1.45, 10.537], [1.669, 1.751, 10.548], [-3.908, 5.821, 12.006], [-0.076, 3.237, 12.33], [-2.994, 3.172, 12.102], [-5.673, 3.512, 12.129], [-0.066, 0.275, 12.82], [1.699, 4.993, 12.788], [-1.558, 5.15, 12.586], [1.859, 1.876, 13.068], [-4.369, 4.272, 14.424], [0.115, 5.74, 14.548], [-4.858, 6.77, 14.967], [-1.886, 3.741, 14.627], [-1.336, 1.282, 14.987], [-2.426, 6.311, 14.516], [0.608, 3.242, 15.013], [-6.849, 4.727, 15.087], [1.791, 4.105, 17.166], [-5.225, 3.111, 16.714], [-0.216, 2.092, 17.185], [-3.226, 5.1, 16.707], [-5.693, 5.613, 17.205], [-0.702, 4.604, 16.768], [-3.718, 7.573, 17.199], [-2.725, 2.577, 16.767], [0.174, 5.718, 18.924], [-6.833, 4.707, 19.353], [-1.818, 3.709, 18.918], [-4.828, 6.715, 19.358], [0.676, 3.222, 19.343], [-2.336, 6.219, 18.917], [-1.331, 1.209, 19.345], [-4.335, 4.222, 18.921], [-5.222, 3.1, 21.119], [-0.192, 2.093, 21.519], [-3.206, 5.086, 21.123], [1.799, 4.096, 21.512], [-0.695, 4.586, 21.096], [-3.714, 7.574, 21.508], [-2.695, 2.577, 21.056], [-5.679, 5.605, 21.503]]}}], "notes_on_the_results": {"notes": ["in 3 of its 4 cells the two crystals have mixed, so the interface isn't abrupt: the barrier there is that of the mixed layer found, and not of the contact's own crystal and face, and the interface energy includes the heat of that reaction, as far as this thin cell and short search let it go", "the search could add or remove atoms at the chemical potentials given, as if from a reservoir, and the interface energy includes what that gained; had the two crystals been their only source, with pure elements left over, the same cells would give 0.56 J/m², or less if those elements reacted in turn", "the calculated gap is 0.2 to 0.4 eV narrower than the measured one"]}, "run_times": ["structure search with the learned potential PET-MAD, 6 runs (99 to 211 atoms): 383 to 1,223 s each on 16 vCPUs (AMD EPYC, Intel Xeon).", "r²SCAN relaxation in our DFT code, 4 runs (99 to 187 atoms): 150 to 543 s each on 16 vCPUs (AMD EPYC, Intel Xeon).", "r²SCAN single point in our DFT code (187 atoms): 1,825 s on 60 vCPUs (Intel Xeon).", "r²SCAN single point in our DFT code, 2 runs (99 to 144 atoms): 533 to 632 s each on 16 vCPUs (AMD EPYC, Intel Xeon).", "r²SCAN single point in our DFT code (157 atoms): 270 s on 60 vCPUs (AMD EPYC)."]}